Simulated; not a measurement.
{"formula": "La3In3Al2", "space_group": "Cmcm", "property": "electric field gradients and quadrupole couplings", "method": {"name": "r²SCAN", "program": "dft", "known_error": "In our tests on 74 crystals, none a known magnet or with a U, 83 quadrupole couplings lay typically 10% from the measured ones, but small ones can be far off, and in four salts with nearly degenerate d orbitals Fe's Mössbauer splittings were mostly 1.6 to 3 times too large."}, "notes": ["The gradients are for atoms at rest. Vzz is the tensor's principal value of largest size. A coupling is the size of eQVzz/h, for the isotope's tabulated quadrupole moment Q (Stone, IAEA, INDC(NDS)-0833, 2021). A site's number counts its element's sites in the structure's order.", "Spin–orbit coupling is left out, which can move the gradients at and beside In. In our tests it moved some heavy elements' by next to nothing, and Bi's in Bi₂Se₃ by over half.", "The gradients are those of the magnetic state, whose order, uneven filling of the orbitals or slight distortion can give a site a gradient or an asymmetry that the structure's symmetry forbids. Where it makes a site's atoms differ, the largest is given. An NQR line leaves out the hyperfine field of that order, which would split it.", "The remaining notes are on the crystal's structure and ground state.", "r²SCAN can give a metal moments that are too large, or that the real one lacks, and can choose the wrong order."], "caution": "Some of these results are doubtful; see the notes after them.", "values": {"sites": {"La1": {"Vzz_1e21_V_per_m2": 3.05, "asymmetry": 0.86, "isotope": "139La", "quadrupole_coupling_size_MHz": 15.2, "highest_NQR_line_MHz": 3.0}, "La2": {"Vzz_1e21_V_per_m2": 4.53, "asymmetry": 0.3, "isotope": "139La", "quadrupole_coupling_size_MHz": 22.6, "highest_NQR_line_MHz": 4.79}, "In1": {"Vzz_1e21_V_per_m2": -9.6, "asymmetry": 0.79, "isotope": "115In", "quadrupole_coupling_size_MHz": 179, "highest_NQR_line_MHz": 28.3}, "In2": {"Vzz_1e21_V_per_m2": 8.17, "asymmetry": 0.37, "isotope": "115In", "quadrupole_coupling_size_MHz": 152, "highest_NQR_line_MHz": 25.1}, "Al": {"Vzz_1e21_V_per_m2": 0.73, "asymmetry": 0.44, "Vzz_axis": "at 72° to its shortest bond (to In)", "isotope": "27Al", "quadrupole_coupling_size_MHz": 2.6, "highest_NQR_line_MHz": 0.755}}}, "structure": {"cell": {"a": 4.747, "b": 11.688, "c": 16.032}, "sites": [["La", "4c", 0, 0.1377, 0.25], ["La", "8f", 0, 0.4179, 0.1105], ["In", "4c", 0, 0.8478, 0.25], ["In", "8f", 0, 0.1231, 0.0362], ["Al", "8f", 0, 0.2892, 0.6047]], "relaxed_in": "r²SCAN", "starting_structure": "a calculated one from the Alexandria database"}, "ground_state": {"method": "r²SCAN", "program": "dft", "energy_above_hull_meV_per_atom": 26, "magnetic_order": "ferromagnetic"}, "notes_on_the_results": {"notes": ["By Löwdin's projections, Al's p orbital along the axis of Vzz holds 0.71 electrons, and the two across it 0.75 each on average. These counts move charge from anions to cations, so they compare only between sites with like neighbours, and to about 0.03 electron. In our tests an imbalance of under 0.2 electron followed the gradient poorly.", "At La1, La2, In1 and In2, a coarser mesh of k-points may change the gradient by up to a quarter, or by 0.04 × 10²¹ V/m² where it is small.", "Where the asymmetry is near 1, Vzz's sign and axis say little."]}, "run_times": {"this_property": ["r²SCAN single point with electric field gradients, 2 runs (16 atoms, spin-polarised): 78 s (288 k-points) and 1.9 min (480 k-points) on 16 vCPUs (AMD EPYC).", "r²SCAN single point (16 atoms, 288 k-points, spin-polarised): 95 s on 16 vCPUs (AMD EPYC).", "Together these used 77 vCPU-minutes."]}}